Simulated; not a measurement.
{"series": "Ions by the loss of X from GeF3X, in the gas", "what_changes": "the ligand X", "about": "These values are gathered from the members' own records, and the series may have further members that aren't given here. A pair of members is compared in the methods that have both. The methods disagree on it if two put it in opposite orders, each by more than any stated margin, and it's otherwise too close to tell if one is within that margin. Signs are counted likewise. A percentage is null where the mean size is within the margin. Agreement between methods doesn't show that they're right.", "quantities": [{"quantity": "the threshold at 0 K of dissociative attachment, with the electron on what is lost, in eV", "methods_and_checks": ["A threshold is the least energy that an electron has to bring for the parts at rest, with no barrier or resonance calculated, and a negative one means that the step gives out energy. Single points in PySCF, in a triple-zeta basis with diffuse functions (quadruple zeta for CCSD(T)), on ωB97X-D3(BJ) structures, with a shared spin–orbit shift and, unless the value is vertical, zero-point energy. A member may never have been made. Each ion has the lowest form that any start reached. Other isomers weren't searched for, and may lie lower. Thresholds of attachment aren't checked against measurements."], "members": [{"member": "e⁻ + GeHF3 → GeF3 + H⁻ (X = H)", "ωB97M-V": 2.8, "PBE0-D3(BJ)": 2.89, "r²SCAN-D4": 2.78, "B2GP-PLYP-D3(BJ)": 3.07, "CCSD(T)": 3.0}, {"member": "e⁻ + GeMeF3 → GeF3 + CH3⁻ (X = Me)", "ωB97M-V": 3.6, "PBE0-D3(BJ)": 3.65, "r²SCAN-D4": 3.52, "B2GP-PLYP-D3(BJ)": 3.71, "CCSD(T)": 3.72}, {"member": "e⁻ + GeF4 → GeF3 + F⁻ (X = F)", "ωB97M-V": 1.86, "PBE0-D3(BJ)": 1.86, "r²SCAN-D4": 1.88, "B2GP-PLYP-D3(BJ)": 1.93, "CCSD(T)": 2.09}, {"member": "e⁻ + GeF3Cl → GeF3 + Cl⁻ (X = Cl)", "ωB97M-V": 0.37, "PBE0-D3(BJ)": 0.41, "r²SCAN-D4": 0.35, "B2GP-PLYP-D3(BJ)": 0.46, "CCSD(T)": 0.56}, {"member": "e⁻ + GeF3Br → GeF3 + Br⁻ (X = Br)", "ωB97M-V": 0.06, "PBE0-D3(BJ)": 0.1, "r²SCAN-D4": 0.04, "B2GP-PLYP-D3(BJ)": 0.16, "CCSD(T)": 0.2}, {"member": "e⁻ + GeF3I → GeF3 + I⁻ (X = I)", "ωB97M-V": -0.3, "PBE0-D3(BJ)": -0.24, "r²SCAN-D4": -0.32, "B2GP-PLYP-D3(BJ)": -0.15, "CCSD(T)": -0.16}, {"member": "e⁻ + GeF3(NH2) → GeF3 + NH2⁻ (X = NH2, amido)", "ωB97M-V": 3.15, "PBE0-D3(BJ)": 3.19, "r²SCAN-D4": 3.07, "B2GP-PLYP-D3(BJ)": 3.22, "CCSD(T)": 3.27}, {"member": "e⁻ + GeF3(OH) → GeF3 + OH⁻ (X = OH, hydroxo)", "ωB97M-V": 2.63, "PBE0-D3(BJ)": 2.66, "r²SCAN-D4": 2.6, "B2GP-PLYP-D3(BJ)": 2.69, "CCSD(T)": 2.79}], "agreement": {"margin": 0.05, "all methods": {"on_each_member's_sign": {"agree": 7, "disagree": 0, "too_close_to_tell": 1}, "on_each_pair's_order": {"agree": 28, "disagree": 0}}, "PBE0-D3(BJ) against ωB97M-V": {"on_each_member's_sign": {"agree": 8, "disagree": 0}, "on_each_pair's_order": {"agree": 28, "disagree": 0}, "mean_difference": 0.0438, "mean_absolute_difference_as_percent_of_the_mean_size": 2.4, "mean_absolute_difference_in_changes_between_members_as_percent_of_their_mean_size": 1.6}, "r²SCAN-D4 against ωB97M-V": {"on_each_member's_sign": {"agree": 7, "disagree": 0, "too_close_to_tell": 1}, "on_each_pair's_order": {"agree": 28, "disagree": 0}, "mean_difference": -0.0313, "mean_absolute_difference_as_percent_of_the_mean_size": 2.0, "mean_absolute_difference_in_changes_between_members_as_percent_of_their_mean_size": 2.0}, "B2GP-PLYP-D3(BJ) against ωB97M-V": {"on_each_member's_sign": {"agree": 8, "disagree": 0}, "on_each_pair's_order": {"agree": 28, "disagree": 0}, "mean_difference": 0.115, "mean_absolute_difference_as_percent_of_the_mean_size": 6.2, "mean_absolute_difference_in_changes_between_members_as_percent_of_their_mean_size": 3.9}, "CCSD(T) against ωB97M-V": {"on_each_member's_sign": {"agree": 8, "disagree": 0}, "on_each_pair's_order": {"agree": 28, "disagree": 0}, "mean_difference": 0.163, "mean_absolute_difference_as_percent_of_the_mean_size": 8.8, "mean_absolute_difference_in_changes_between_members_as_percent_of_their_mean_size": 2.6}}}, {"quantity": "the threshold at 0 K of dissociative ionisation, in eV", "methods_and_checks": ["A threshold is the least energy that an electron has to bring for the parts at rest, with no barrier or resonance calculated, and a negative one means that the step gives out energy. Single points in PySCF, in a triple-zeta basis with diffuse functions (quadruple zeta for CCSD(T)), on ωB97X-D3(BJ) structures, with a shared spin–orbit shift and, unless the value is vertical, zero-point energy. A member may never have been made. Each ion has the lowest form that any start reached. Other isomers weren't searched for, and may lie lower. The check that follows covers only the members that are marked as within it. On 16 measured thresholds of dissociative ionisation (of halomethanes, three hydrides and three carbonyls), ωB97M-V is off by a mean of 0.25 eV (2.1%), which passes the limit of 3% that was set beforehand, as do its trends."], "members": [{"member": "e⁻ + GeHF3 → GeF3⁺ + H + 2 e⁻ (X = H)", "ωB97M-V": 13.69, "PBE0-D3(BJ)": 13.62, "r²SCAN-D4": 13.66, "B2GP-PLYP-D3(BJ)": 13.66, "CCSD(T)": 13.75}, {"member": "e⁻ + GeMeF3 → GeF3⁺ + CH3 + 2 e⁻ (X = Me)", "ωB97M-V": 13.77, "PBE0-D3(BJ)": 13.73, "r²SCAN-D4": 13.59, "B2GP-PLYP-D3(BJ)": 13.74, "CCSD(T)": 13.79}, {"member": "e⁻ + GeF4 → GeF3⁺ + F + 2 e⁻ (X = F)", "ωB97M-V": 15.32, "PBE0-D3(BJ)": 15.23, "r²SCAN-D4": 15.37, "B2GP-PLYP-D3(BJ)": 15.36, "CCSD(T)": 15.46}, {"member": "e⁻ + GeF3Cl → GeF3⁺ + Cl + 2 e⁻ (X = Cl)", "ωB97M-V": 14.08, "PBE0-D3(BJ)": 14.08, "r²SCAN-D4": 14.13, "B2GP-PLYP-D3(BJ)": 14.05, "CCSD(T)": 14.1}, {"member": "e⁻ + GeF3Br → GeF3⁺ + Br + 2 e⁻ (X = Br)", "ωB97M-V": 13.41, "PBE0-D3(BJ)": 13.51, "r²SCAN-D4": 13.57, "B2GP-PLYP-D3(BJ)": 13.48, "CCSD(T)": 13.49}, {"member": "e⁻ + GeF3I → GeF3⁺ + I + 2 e⁻ (X = I)", "ωB97M-V": 12.74, "PBE0-D3(BJ)": 12.88, "r²SCAN-D4": 12.89, "B2GP-PLYP-D3(BJ)": 12.85, "CCSD(T)": 12.81}, {"member": "e⁻ + GeF3(NH2) → GeF3⁺ + NH2 + 2 e⁻ (X = NH2, amido)", "ωB97M-V": 13.94, "PBE0-D3(BJ)": 13.88, "r²SCAN-D4": 13.8, "B2GP-PLYP-D3(BJ)": 13.95, "CCSD(T)": 14.02}, {"member": "e⁻ + GeF3(OH) → GeF3⁺ + OH + 2 e⁻ (X = OH, hydroxo)", "ωB97M-V": 14.46, "PBE0-D3(BJ)": 14.39, "r²SCAN-D4": 14.42, "B2GP-PLYP-D3(BJ)": 14.5, "CCSD(T)": 14.59}], "agreement": {"margin": 0.05, "all methods": {"on_each_member's_sign": {"agree": 8, "disagree": 0}, "on_each_pair's_order": {"agree": 26, "disagree": 1, "too_close_to_tell": 1}}, "PBE0-D3(BJ) against ωB97M-V": {"on_each_member's_sign": {"agree": 8, "disagree": 0}, "on_each_pair's_order": {"agree": 28, "disagree": 0}, "mean_difference": -0.0112, "mean_absolute_difference_as_percent_of_the_mean_size": 0.5, "mean_absolute_difference_in_changes_between_members_as_percent_of_their_mean_size": 10.9}, "r²SCAN-D4 against ωB97M-V": {"on_each_member's_sign": {"agree": 8, "disagree": 0}, "on_each_pair's_order": {"agree": 26, "disagree": 1, "too_close_to_tell": 1}, "mean_difference": 0.0025, "mean_absolute_difference_as_percent_of_the_mean_size": 0.7, "mean_absolute_difference_in_changes_between_members_as_percent_of_their_mean_size": 17.0}, "B2GP-PLYP-D3(BJ) against ωB97M-V": {"on_each_member's_sign": {"agree": 8, "disagree": 0}, "on_each_pair's_order": {"agree": 28, "disagree": 0}, "mean_difference": 0.0225, "mean_absolute_difference_as_percent_of_the_mean_size": 0.3, "mean_absolute_difference_in_changes_between_members_as_percent_of_their_mean_size": 7.0}, "CCSD(T) against ωB97M-V": {"on_each_member's_sign": {"agree": 8, "disagree": 0}, "on_each_pair's_order": {"agree": 27, "disagree": 0, "too_close_to_tell": 1}, "mean_difference": 0.075, "mean_absolute_difference_as_percent_of_the_mean_size": 0.5, "mean_absolute_difference_in_changes_between_members_as_percent_of_their_mean_size": 5.9}}}, {"quantity": "the threshold at 0 K of dissociative attachment, with the electron on what remains, in eV", "methods_and_checks": ["A threshold is the least energy that an electron has to bring for the parts at rest, with no barrier or resonance calculated, and a negative one means that the step gives out energy. Single points in PySCF, in a triple-zeta basis with diffuse functions (quadruple zeta for CCSD(T)), on ωB97X-D3(BJ) structures, with a shared spin–orbit shift and, unless the value is vertical, zero-point energy. A member may never have been made. Each ion has the lowest form that any start reached. Other isomers weren't searched for, and may lie lower. Thresholds of attachment aren't checked against measurements."], "members": [{"member": "e⁻ + GeHF3 → GeF3⁻ + H (X = H)", "ωB97M-V": -0.24, "PBE0-D3(BJ)": -0.19, "r²SCAN-D4": -0.15, "B2GP-PLYP-D3(BJ)": -0.15, "CCSD(T)": -0.04}, {"member": "e⁻ + GeMeF3 → GeF3⁻ + CH3 (X = Me)", "ωB97M-V": -0.16, "PBE0-D3(BJ)": -0.08, "r²SCAN-D4": -0.22, "B2GP-PLYP-D3(BJ)": -0.08, "CCSD(T)": 0.0}, {"member": "e⁻ + GeF4 → GeF3⁻ + F (X = F)", "ωB97M-V": 1.39, "PBE0-D3(BJ)": 1.42, "r²SCAN-D4": 1.55, "B2GP-PLYP-D3(BJ)": 1.54, "CCSD(T)": 1.66}, {"member": "e⁻ + GeF3Cl → GeF3⁻ + Cl (X = Cl)", "ωB97M-V": 0.15, "PBE0-D3(BJ)": 0.27, "r²SCAN-D4": 0.31, "B2GP-PLYP-D3(BJ)": 0.23, "CCSD(T)": 0.31}, {"member": "e⁻ + GeF3Br → GeF3⁻ + Br (X = Br)", "ωB97M-V": -0.53, "PBE0-D3(BJ)": -0.3, "r²SCAN-D4": -0.24, "B2GP-PLYP-D3(BJ)": -0.34, "CCSD(T)": -0.31}, {"member": "e⁻ + GeF3I → GeF3⁻ + I (X = I)", "ωB97M-V": -1.19, "PBE0-D3(BJ)": -0.93, "r²SCAN-D4": -0.92, "B2GP-PLYP-D3(BJ)": -0.97, "CCSD(T)": -0.99}, {"member": "e⁻ + GeF3(NH2) → GeF3⁻ + NH2 (X = NH2, amido)", "ωB97M-V": 0.01, "PBE0-D3(BJ)": 0.07, "r²SCAN-D4": -0.01, "B2GP-PLYP-D3(BJ)": 0.13, "CCSD(T)": 0.22}, {"member": "e⁻ + GeF3(OH) → GeF3⁻ + OH (X = OH, hydroxo)", "ωB97M-V": 0.53, "PBE0-D3(BJ)": 0.58, "r²SCAN-D4": 0.6, "B2GP-PLYP-D3(BJ)": 0.69, "CCSD(T)": 0.8}], "agreement": {"margin": 0.05, "all methods": {"on_each_member's_sign": {"agree": 5, "disagree": 0, "too_close_to_tell": 3}, "on_each_pair's_order": {"agree": 26, "disagree": 1, "too_close_to_tell": 1}}, "PBE0-D3(BJ) against ωB97M-V": {"on_each_member's_sign": {"agree": 7, "disagree": 0, "too_close_to_tell": 1}, "on_each_pair's_order": {"agree": 28, "disagree": 0}, "mean_difference": 0.11, "mean_absolute_difference_as_percent_of_the_mean_size": 21.0, "mean_absolute_difference_in_changes_between_members_as_percent_of_their_mean_size": 11.1}, "r²SCAN-D4 against ωB97M-V": {"on_each_member's_sign": {"agree": 7, "disagree": 0, "too_close_to_tell": 1}, "on_each_pair's_order": {"agree": 26, "disagree": 1, "too_close_to_tell": 1}, "mean_difference": 0.12, "mean_absolute_difference_as_percent_of_the_mean_size": 26.7, "mean_absolute_difference_in_changes_between_members_as_percent_of_their_mean_size": 17.2}, "B2GP-PLYP-D3(BJ) against ωB97M-V": {"on_each_member's_sign": {"agree": 7, "disagree": 0, "too_close_to_tell": 1}, "on_each_pair's_order": {"agree": 28, "disagree": 0}, "mean_difference": 0.136, "mean_absolute_difference_as_percent_of_the_mean_size": 26.0, "mean_absolute_difference_in_changes_between_members_as_percent_of_their_mean_size": 7.2}, "CCSD(T) against ωB97M-V": {"on_each_member's_sign": {"agree": 5, "disagree": 0, "too_close_to_tell": 3}, "on_each_pair's_order": {"agree": 27, "disagree": 0, "too_close_to_tell": 1}, "mean_difference": 0.211, "mean_absolute_difference_as_percent_of_the_mean_size": 40.2, "mean_absolute_difference_in_changes_between_members_as_percent_of_their_mean_size": 5.6}}}]}